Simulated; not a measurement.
{"material": "Hf0.5Zr0.5O2 with Si on 3.12% of the cation sites and uncompensated vacancies on 1.56% of the O sites, stress-free", "series": ["Hf0.5Zr0.5O2 with 1 Si on cation sites and n uncompensated anion vacancies, in a cell of 32 formula units, stress-free: the number n changes", "Fluorite oxides with 1 Si on cation sites and 1 uncompensated anion vacancy, in a cell of 32 formula units, stress-free: the host changes", "Hf0.5Zr0.5O2 with n Si on cation sites and 1 uncompensated anion vacancy, in a cell of 32 formula units, stress-free: the number n changes"], "method": "Plane-wave PAW DFT in our DFT code, with static nuclei, in a neutral periodic cell of 32 formula units, Zr16Hf15SiO63. Structures were searched with the learned potential PET-MAD, which also proposed the steps, and relaxed on r²SCAN+rVV10's forces at the k-point (¼, ¼, ¼). Values in r²SCAN, PBEsol and LDA are each relaxed again in that functional, on its own lattice, and HSE06's are single points on the r²SCAN+rVV10 structures. Energies, gaps and charges are taken on four k-points that include Γ, after a search for lower electronic states, which also tries spin in the main method, and in the others if the gap is narrow. A gap is between the last filled and the first empty level there, a defect's included. The smooth cutoff is centred at 570 eV, or 510 eV in HSE06. The cell's edges are free and its angles held. The polar phase's long axis is a, its polar and spacer layers alternate along b, and its polar axis is c. Space groups are those of the pure oxides. The starting state was tested for a plateau by relaxing its atoms further, towards 0.001 eV/Å, and then its cell if they moved, and any fall of over 0.5 meV per formula unit was kept. The reversed states and any minimum on a route weren't tested so. The cations are in one fixed quasi-random arrangement. Coordinations are Hoppe's effective ones, with their weighted bond lengths. The dopants' and vacancies' sites aren't searched again in the reversed state, so it can differ in energy. Uniform reversal is a climbing elastic band on which the rows of anions along c are held in step, as is the ions' net shift along a and b. The atoms are otherwise free. A barrier is its top over the starting state. That top wasn't tested for a second unstable direction, so a lower way may lie beside it. The polarisation is half the charge that a reversal moves along c, by Berry phases. Those phases, and the images' and the reversed state's energies, are at (¼, ¼, ¼). The steepest slope is the field along c at which the band's own path would run downhill throughout. Nothing is relaxed in a field, so it only estimates the intrinsic coercive field. Real films switch by nuclei and moving walls, at lower fields.", "known_errors": ["The checks against measurements give mean differences, for r²SCAN+rVV10 unless another method is named. Our marks were set beforehand. A value's is in brackets, and changes between compositions or stresses have to be within 50% of their size, with 80% going the right way.", "The polarisation by the tetragonal route, against spontaneous ones inferred from Y-doped HfO2 films: 12% off on 3 values (mark 20%). This met our marks.", "That polarisation, against √3 times the remanent one of (111) HfO2 films with Ce, Y or Zr: 2.1 times as large on 5 values (mark 20%); the changes are 46% off; 2 of 2 go the right way. This missed our marks. A remanent value counts only the part of a film that is polar and switches.", "The steepest slope of a uniform reversal's energy against its polarisation, on the route where it's least, against the coercive fields along c of (111) HfO2 films with Ce, Y or Zr: 7.7 times as large on 5 values (mark 50%). This missed our marks. Films switch by nuclei and moving walls.", "Barriers have no measured values. Other dopants weren't checked, nor the effects of vacancies or strain.", "VASP's r²SCAN+rVV10 differs by 4% on 22 barriers (of 74 meV per formula unit on average).", "In undoped crystals, on 24 barriers (of 106 meV per formula unit on average), the differences from the RPA are 5% for r²SCAN+rVV10, 7% for r²SCAN, 5% for PBEsol, 9% for LDA and 12% for HSE06.", "The free path is searched twice, the second time harder, and the lower sound one is kept. ", "Our DFT code warns that the Berry phases' mesh is coarse, but 2×2×4 k-points changed 15 polarisations by 0.3% at most.", "Another quasi-random arrangement of the dopants changed 48 uniform barriers by 11% on average, and 37 meV per formula unit at most."], "doubts": ["Some of these results are doubtful; see the notes after them."], "starting_state": {"r²SCAN+rVV10": {"a_b_c_A": [5.257, 5.029, 5.07], "volume_per_cation_site_A3": 33.51, "by_element": {"Si": {"coordination": 2.9, "bond_A": 1.777, "bader_charge_e": 1.86}, "Hf": {"coordination": 6.7, "bond_A": 2.127, "bader_charge_e": 2.73}, "Zr": {"coordination": 6.7, "bond_A": 2.144, "bader_charge_e": 2.69}, "O": {"coordination": 3.3, "bond_A": 2.124, "bader_charge_e": -1.36}}, "mean_anion_shifts_from_fluorite_A": {"tetragonal_along_a": 0.345, "polar_along_c": 0.267, "antipolar_along_c": 0.289}}, "gap_eV": {"r²SCAN+rVV10": 2.27, "HSE06": 2.96}}, "uniform_reversal": {"by the tetragonal structure": {"motion": "The threefold oxygens go back through their fluorite sites, and the same layers end polar.", "barrier_meV_per_formula_unit": {"r²SCAN+rVV10": 39.0, "r²SCAN": 37.4, "PBEsol": 39.9, "LDA": 39.6, "HSE06": 34.2}, "polarisation_uC_per_cm2": {"r²SCAN+rVV10": 49.5, "r²SCAN": 47.3, "PBEsol": 50.2, "LDA": 52.5}, "steepest_slope_as_a_field_there_and_back_MV_per_cm": {"r²SCAN+rVV10": [9.8, 7.6], "r²SCAN": [9.4, 7.6], "PBEsol": [9.7, 8.1], "LDA": [11.4, 7.5]}, "reversed_state's_energy_meV_per_formula_unit": {"r²SCAN+rVV10": 13.7, "r²SCAN": 12.0, "PBEsol": 14.0, "LDA": 15.3}, "r²SCAN+rVV10": {"tetragonal_minimum": "yes", "anions'_mean_travel_against_the_cations_A": 0.522, "effective_charge_of_an_anion_over_that_travel_e": -2.01, "images": {"charge_switched_uC_per_cm2": [0.0, 6.3, 11.2, 19.2, 31.9, 41.8, 54.7, 60.1, 65.0, 69.6, 75.4, 78.3, 82.3, 85.9, 89.3, 92.5, 95.8, 98.9], "energy_meV_per_formula_unit": [0.0, 6.8, 12.3, 24.7, 39.0, 33.9, 27.5, 28.9, 32.0, 35.0, 36.6, 36.1, 33.4, 28.8, 23.5, 18.6, 14.9, 13.7], "largest_force_left_eV_per_A": 0.06}}, "top": {"r²SCAN+rVV10": {"a_b_c_A": [5.225, 5.069, 5.082], "volume_per_cation_site_A3": 33.64, "by_element": {"Si": {"coordination": 2.9, "bond_A": 1.731, "bader_charge_e": 1.86}, "Hf": {"coordination": 6.2, "bond_A": 2.117, "bader_charge_e": 2.73}, "Zr": {"coordination": 6.4, "bond_A": 2.139, "bader_charge_e": 2.69}, "O": {"coordination": 3.1, "bond_A": 2.112, "bader_charge_e": -1.36}}, "mean_anion_shifts_from_fluorite_A": {"tetragonal_along_a": 0.306, "polar_along_c": 0.095, "antipolar_along_c": 0.094}}, "gap_eV": {"r²SCAN+rVV10": 2.94, "HSE06": 3.74}}}, "with the layers changing roles": {"motion": "The spacer layers turn polar as the polar ones turn into spacers. Halfway is the Pbcn structure, or the tetragonal one where the antipolar shift vanishes.", "barrier_meV_per_formula_unit": {"r²SCAN+rVV10": 102.4, "r²SCAN": 74.1, "PBEsol": 99.9, "HSE06": 63.2}, "HSE06_along_the_band": {"about": "The r²SCAN+rVV10 top is image 9, where the start is 0. HSE06 was run on each inner image whose r²SCAN+rVV10 energy over the start is positive and exceeds 80% of HSE06's at that top, and its highest counts as its top. Its own path wasn't relaxed.", "energy_by_image_meV_per_formula_unit": {"2": 52.7, "3": 38.1, "4": 38.1, "5": 39.1, "6": 44.6, "7": 44.8, "8": 46.5, "9": 53.1, "10": 49.9, "11": 63.2, "12": 50.6}}, "another_way": "In r²SCAN+rVV10 this band keeps an antipolar shift halfway, as the Pbcn structure does. A second band to the same state, begun by the tetragonal structure, didn't settle on a saddle. Its highest image lies at 69.8 meV per formula unit.", "polarisation_uC_per_cm2": {"r²SCAN+rVV10": 50.7, "r²SCAN": 48.5, "PBEsol": 51.2, "LDA": 53.6}, "steepest_slope_as_a_field_there_and_back_MV_per_cm": {"r²SCAN": [12.4, 23.1], "PBEsol": [15.6, 18.1]}, "reversed_state's_energy_meV_per_formula_unit": {"r²SCAN+rVV10": 6.2, "r²SCAN": 6.1, "PBEsol": 7.7, "LDA": 8.0}, "no_field": "In r²SCAN+rVV10 and LDA the band takes another way, or is too irregular for one.", "antipolar_shift_near_halfway_A": {"r²SCAN+rVV10": 0.36, "r²SCAN": 0.37, "PBEsol": 0.37, "LDA": 0.02}, "r²SCAN+rVV10": {"anions'_mean_travel_against_the_cations_A": 0.544, "effective_charge_of_an_anion_over_that_travel_e": -1.98, "images": {"charge_switched_uC_per_cm2": [0.0, 16.4, 35.1, 52.8, 53.2, 54.6, 54.1, 53.8, 53.8, 57.2, 55.6, 68.1, 80.4, 92.5, 96.5, 101.3], "energy_meV_per_formula_unit": [0.0, 36.4, 89.6, 97.3, 97.5, 98.7, 101.4, 101.4, 101.8, 102.9, 102.2, 97.4, 68.0, 32.9, 16.0, 6.2], "largest_force_left_eV_per_A": 0.53}}, "top": {"r²SCAN+rVV10": {"a_b_c_A": [5.585, 4.981, 5.151], "volume_per_cation_site_A3": 35.83, "by_element": {"Si": {"coordination": 4.6, "bond_A": 1.896, "bader_charge_e": 2.2}, "Hf": {"coordination": 5.7, "bond_A": 2.076, "bader_charge_e": 2.73}, "Zr": {"coordination": 5.7, "bond_A": 2.094, "bader_charge_e": 2.69}, "O": {"coordination": 2.9, "bond_A": 2.078, "bader_charge_e": -1.37}}, "mean_anion_shifts_from_fluorite_A": {"tetragonal_along_a": 0.523, "polar_along_c": -0.039, "antipolar_along_c": 0.337}}, "gap_eV": {"r²SCAN+rVV10": 1.76, "HSE06": 2.32}}}, "across the cation planes": {"motion": "The threefold oxygens go on through a plane of cations, by the Pbcm structure. That moves charge the opposite way to the other two routes.", "barrier_meV_per_formula_unit": {"r²SCAN+rVV10": 154.2, "r²SCAN": 153.4, "PBEsol": 141.8, "LDA": 138.4, "HSE06": 181.8}, "polarisation_uC_per_cm2": {"r²SCAN+rVV10": 69.9, "r²SCAN": 71.2, "PBEsol": 69.2, "LDA": 69.0}, "steepest_slope_as_a_field_there_and_back_MV_per_cm": {"r²SCAN+rVV10": [15.7, 15.1], "r²SCAN": [15.4, 15.8], "PBEsol": [16.1, 15.1], "LDA": [16.7, 16.1]}, "reversed_state's_energy_meV_per_formula_unit": {"r²SCAN+rVV10": 9.6, "r²SCAN": 8.4, "PBEsol": 9.8, "LDA": 10.7}, "r²SCAN+rVV10": {"anions'_mean_travel_against_the_cations_A": 0.718, "effective_charge_of_an_anion_over_that_travel_e": -2.07, "images": {"charge_switched_uC_per_cm2": [0.0, 3.6, 9.5, 19.5, 35.0, 52.6, 69.6, 93.0, 112.0, 124.6, 131.6, 136.4, 139.7], "energy_meV_per_formula_unit": [0.0, 2.2, 12.6, 40.7, 91.2, 136.1, 154.0, 125.5, 77.8, 41.2, 21.0, 11.4, 9.6], "largest_force_left_eV_per_A": 0.08}}, "top": {"r²SCAN+rVV10": {"a_b_c_A": [5.281, 4.971, 4.998], "volume_per_cation_site_A3": 32.8, "by_element": {"Si": {"coordination": 2.0, "bond_A": 1.738, "bader_charge_e": 1.73}, "Hf": {"coordination": 6.1, "bond_A": 2.112, "bader_charge_e": 2.71}, "Zr": {"coordination": 6.1, "bond_A": 2.126, "bader_charge_e": 2.67}, "O": {"coordination": 3.0, "bond_A": 2.097, "bader_charge_e": -1.35}}, "mean_anion_shifts_from_fluorite_A": {"tetragonal_along_a": 0.356, "polar_along_c": 0.616, "antipolar_along_c": 0.637}}, "gap_eV": {"r²SCAN+rVV10": 3.1, "HSE06": 3.83}}}}, "easiest_uniform_route": {"r²SCAN+rVV10": "by the tetragonal structure", "r²SCAN": "by the tetragonal structure", "PBEsol": "by the tetragonal structure", "HSE06": "by the tetragonal structure"}, "lowest_free_path_found": {"no_result": "PET-MAD would relax an uncompensated vacancy as a charged one, so it searched for a free path with those filled. "}, "changes": {"from": "Hf0.5Zr0.5O2 with Si on 3.12% of the cation sites, stress-free", "the barrier to uniform reversal by the tetragonal structure, in meV per formula unit": {"r²SCAN+rVV10": 10.6, "r²SCAN": 12.7, "PBEsol": 11.0, "HSE06": 13.3, "methods_agree_on_the_sign": "yes"}, "the barrier to uniform reversal with the layers changing roles, in meV per formula unit": {"r²SCAN+rVV10": 22.7, "r²SCAN": 19.8, "PBEsol": 22.3, "HSE06": 22.3, "methods_agree_on_the_sign": "yes among these, but there is no value in LDA", "note": "The other case's record lists a doubt on this."}, "the barrier to uniform reversal across the cation planes, in meV per formula unit": {"r²SCAN+rVV10": -3.9, "r²SCAN": -17.9, "PBEsol": -16.3, "LDA": -15.2, "HSE06": -7.7, "methods_agree_on_the_sign": "yes"}, "the polarisation that reverses by the tetragonal structure, in μC/cm²": {"r²SCAN+rVV10": -0.6, "r²SCAN": -0.6, "PBEsol": -0.5, "LDA": -0.5, "methods_agree_on_the_sign": "yes"}, "the polarisation that reverses across the cation planes, in μC/cm²": {"r²SCAN+rVV10": -1.8, "r²SCAN": -2.0, "PBEsol": -2.1, "LDA": -2.0, "methods_agree_on_the_sign": "yes"}}, "r²SCAN+rVV10_structure_at_the_top_by_the_tetragonal_structure": {"cell_A": [[10.449, 0.0, 0.0], [0.0, 10.137, 0.0], [0.0, 0.0, 10.163]], "fractional_positions": {"Si": "0.9507 0.9532 0.0591", "Hf": "0.0073 0.0099 0.5096; 0.9985 0.2446 0.7713; 0.0046 0.4974 0.5137; 0.9961 0.7433 0.2714; 0.2566 0.2474 0.5086; 0.2573 0.7518 0.5103; 0.4885 0.2503 0.2559; 0.4932 0.2528 0.7531; 0.5051 0.5034 0.0066; 0.5068 0.5060 0.5072; 0.4884 0.7440 0.2592; 0.7434 0.0183 0.7562; 0.7514 0.2536 0.0026; 0.7600 0.2538 0.5077; 0.7464 0.7453 0.0153", "Zr": "0.9954 0.2429 0.2527; 0.0067 0.5071 0.0133; 0.0094 0.7535 0.7614; 0.2408 0.0069 0.2568; 0.2380 0.0077 0.7611; 0.2564 0.2377 0.0039; 0.2426 0.5021 0.2604; 0.2422 0.5000 0.7620; 0.2590 0.7453 0.0053; 0.5119 0.0058 0.0061; 0.5036 0.0037 0.5106; 0.4943 0.7479 0.7549; 0.7338 0.0103 0.2645; 0.7457 0.5009 0.2610; 0.7521 0.5103 0.7610; 0.7629 0.7539 0.5179", "O": "0.1516 0.1513 0.1503; 0.1013 0.1329 0.3884; 0.1423 0.1363 0.6332; 0.1152 0.1340 0.8819; 0.0814 0.4003 0.1627; 0.1592 0.3873 0.4082; 0.0864 0.3914 0.6598; 0.1565 0.3842 0.9077; 0.1434 0.6433 0.1427; 0.1011 0.6294 0.3934; 0.1490 0.6399 0.6429; 0.1050 0.6248 0.8884; 0.0707 0.9016 0.1573; 0.1575 0.8827 0.3978; 0.0923 0.8920 0.6450; 0.1638 0.8630 0.8800; 0.3976 0.1136 0.1382; 0.3503 0.1186 0.3879; 0.3939 0.1219 0.6371; 0.3601 0.1081 0.8889; 0.3343 0.3599 0.1550; 0.4093 0.3653 0.4036; 0.3370 0.3618 0.6542; 0.4098 0.3597 0.9033; 0.3947 0.6133 0.1382; 0.3512 0.6204 0.3882; 0.3965 0.6178 0.6358; 0.3567 0.6121 0.8880; 0.3296 0.8585 0.1561; 0.4109 0.8631 0.4028; 0.3439 0.8670 0.6505; 0.4212 0.8554 0.9101; 0.6458 0.1344 0.1307; 0.5986 0.1332 0.3802; 0.6437 0.1418 0.6302; 0.6028 0.1396 0.8810; 0.5865 0.3865 0.1503; 0.6576 0.3891 0.4033; 0.5877 0.3960 0.6548; 0.6585 0.3970 0.9030; 0.6422 0.6302 0.1405; 0.6017 0.6368 0.3893; 0.6485 0.6389 0.6412; 0.6044 0.6413 0.8935; 0.5864 0.8846 0.1567; 0.6628 0.8940 0.4131; 0.5920 0.8964 0.6613; 0.6813 0.9029 0.9137; 0.8991 0.0984 0.1295; 0.8518 0.1225 0.3836; 0.8951 0.1229 0.6340; 0.8468 0.1438 0.8723; 0.8364 0.3525 0.1550; 0.9082 0.3667 0.4000; 0.8391 0.3732 0.6465; 0.9036 0.3830 0.8977; 0.8913 0.6208 0.1363; 0.8516 0.6240 0.3843; 0.9022 0.6244 0.6340; 0.8553 0.6495 0.8808; 0.8369 0.8633 0.1603; 0.9115 0.8640 0.4134; 0.8442 0.8649 0.6775"}}, "notes_on_the_results": {"doubts": ["In LDA, the top of the route with the layers changing roles didn't settle, so it has no value there.", "In LDA the band with the layers changing roles settled on another way than in r²SCAN+rVV10, so its top isn't counted as this route's barrier.", "In r²SCAN+rVV10 the band with the layers changing roles turns sharply at its highest image, which thus wasn't climbing when the band ended. So that barrier is only that image's height, and may be no saddle's."]}, "run_times": ["tighter r²SCAN+rVV10 relaxations of the phases in our DFT code, 4 runs (95 atoms): 116 to 135 s each on 8 vCPUs (AMD EPYC, Intel Xeon).", "one route's r²SCAN+rVV10 relaxations and elastic bands in our DFT code, with starts and steps from PET-MAD, 4 runs (95 atoms): 5,010 to 16,882 s each on 8 vCPUs (AMD EPYC, Intel Xeon).", "a search for paths with PET-MAD, and its r²SCAN+rVV10 saddles in our DFT code, 2 runs (95 atoms): 847 to 2,206 s each on 16 vCPUs (AMD EPYC, Intel Xeon).", "r²SCAN+rVV10 single points in our DFT code, with a search for lower electronic states and Bader charges (95 atoms): 4,558 s on 8 vCPUs (Intel Xeon).", "the phases, bands and saddle relaxed again in r²SCAN, in our DFT code, with steps from PET-MAD (95 atoms): 9,833 s on 8 vCPUs (Intel Xeon).", "tighter r²SCAN relaxations of the phases in our DFT code (95 atoms): 426 s on 8 vCPUs (Intel Xeon).", "r²SCAN single points in our DFT code, with a search for lower electronic states (95 atoms): 678 s on 8 vCPUs (Intel Xeon).", "the phases, bands and saddle relaxed again in PBEsol, in our DFT code, with steps from PET-MAD (95 atoms): 20,672 s on 8 vCPUs (Intel Xeon).", "tighter PBEsol relaxations of the phases in our DFT code (95 atoms): 161 s on 8 vCPUs (Intel Xeon).", "PBEsol single points in our DFT code, with a search for lower electronic states (95 atoms): 439 s on 8 vCPUs (Intel Xeon).", "the phases, bands and saddle relaxed again in LDA, in our DFT code, with steps from PET-MAD (95 atoms): 10,091 s on 8 vCPUs (Intel Xeon).", "tighter LDA relaxations of the phases in our DFT code (95 atoms): 165 s on 8 vCPUs (Intel Xeon).", "LDA single points in our DFT code, with a search for lower electronic states (95 atoms): 325 s on 8 vCPUs (AMD EPYC).", "HSE06 single points in our DFT code, with a search for lower electronic states (95 atoms): 4,439 s on 16 vCPUs (AMD EPYC).", "r²SCAN+rVV10 single points in our DFT code, with a search for lower electronic states and Berry phases (95 atoms): 4,665 s on 8 vCPUs (Intel Xeon).", "r²SCAN single points in our DFT code, with a search for lower electronic states and Berry phases (95 atoms): 2,846 s on 8 vCPUs (Intel Xeon).", "PBEsol single points in our DFT code, with a search for lower electronic states and Berry phases (95 atoms): 1,482 s on 8 vCPUs (Intel Xeon).", "LDA single points in our DFT code, with a search for lower electronic states and Berry phases (95 atoms): 743 s on 8 vCPUs (AMD EPYC).", "r²SCAN+rVV10 single points in our DFT code, with a search for lower electronic states (95 atoms): 429 s on 8 vCPUs (Intel Xeon).", "HSE06 single points in our DFT code, with a search for lower electronic states (95 atoms): 89 s on one H100."]}